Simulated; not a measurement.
{"formula": "Sr2Pd4GeSi3", "space_group": "P-4m2", "property": "Bader charges", "method": {"name": "r²SCAN, with Bader's analysis of the density", "program": "our DFT code", "known_error": "In our tests on over 100 crystals, our DFT code's and VASP's mean charges of an element differed by 0.01 e in the median, and by about 0.3 e at most, in perchlorates, where our DFT code's match a calculation with all the electrons."}, "notes": ["Sites are numbered by element in the order of the structure's list, and are given only where an element's atoms differ by 0.05 e or more.", "A Bader charge is not an oxidation state: in a salt it's usually smaller, and in an alloy it also counts how the atoms share the space.", "Our own script averages the atoms' charges, and gives any maximum of the density on a bond between two like atoms of a non-metal or metalloid to those atoms.", "Electrons between the atoms, as in an electride, count as an atom's unless the density has a maximum there."], "values": {"mean_charges_e": {"Sr": 1.4, "Pd": -0.86, "Ge": 0.04, "Si": 0.21}, "charges_of_unlike_sites_e": {"Pd1": -0.79, "Pd2": -0.79, "Pd3": -0.93, "Si1": 0.15, "Si2": 0.23}, "mean_basin_volumes_Å3": {"Sr": 17.4, "Pd": 21.2, "Ge": 17.8, "Si": 16.9}}, "structure": {"cell": {"a": 4.329, "c": 10.041}, "sites": [["Sr", "2g", 0, 0.5, 0.2532], ["Pd", "1a", 0, 0, 0], ["Pd", "1b", 0.5, 0.5, 0], ["Pd", "2g", 0, 0.5, 0.63], ["Ge", "1c", 0.5, 0.5, 0.5], ["Si", "1d", 0, 0, 0.5], ["Si", "2g", 0, 0.5, 0.8802]], "relaxed_in": "r²SCAN", "starting_structure": "a calculated one from the Alexandria database"}, "ground_state": {"method": "r²SCAN", "program": "our DFT code", "energy_above_hull_meV_per_atom": 35, "magnetic_order": "none"}, "run_times": {"this_property": ["Our DFT code, r²SCAN single point with Bader charges (10 atoms, 486 k-points): 35 s on 4 vCPUs (AMD EPYC)."]}}